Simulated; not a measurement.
{"formula": "Nb5Pt", "space_group": "Cmmm", "property": "optical response and colour of a metal", "method": {"name": "r²SCAN", "program": "dft", "known_error": "In our tests on 21 metals, its reflectance near 633 nm missed the measured one by 4 percentage points in the median, but by 19 to 28 in copper, TiN and AuAl₂, and in an earlier test by 38 in VN."}, "notes": ["The spectrum is that of independent particles, without local fields or spin–orbit coupling. The free electrons' damping isn't calculated, but taken as 0.1 eV. The transitions between bands are smeared by 0.1 eV, and their lifetimes, which would smooth peaks and dips, are left out.", "A reflectance is a flat surface's at normal incidence, and the colour is that of its mirror reflection in daylight. They and ε are means over polarisations. The film is free-standing and has that mean ε, and the sunlight is AM1.5G. The sphere is far smaller than the wavelength, and a value for a range is a mean over photon energy.", "The lowest plasmon is taken as the first energy at which ε₁ rises through zero with an ε₂ under 2, or under 5 if that zero is sharp. The strongest peak of energy loss can lie far higher. Over 8 eV ε₁ often grazes zero, so the plasmon can be many eV wide, and another zero could have counted. Its energy hasn't been tested against measurement."], "caution": "The crystal's structure or ground state is in some doubt; see the notes after the results.", "structure": {"cell": {"a": 4.605, "b": 9.86, "c": 4.613}, "sites": [["Nb", "2a", 0, 0, 0], ["Nb", "4i", 0, 0.3325, 0], ["Nb", "4j", 0, 0.1657, 0.5], ["Pt", "2c", 0.5, 0, 0.5]], "relaxed_in": "r²SCAN", "starting_structure": "a calculated one from the Alexandria database"}, "values": {"unscreened_plasma_energy_of_free_electrons_eV": 4.4, "least_unscreened_plasma_energy_over_polarisations_eV": 4.07, "polarisation_of_plasmon_and_onset": "along a", "lowest_plasmon_eV": 14.19, "interband_onset_eV": null, "reflectance_percent": {"450 nm": 61, "550 nm": 68, "633 nm": 69, "650 nm": 69}, "permittivity_at_633_nm": {"ε1": -12, "ε2": 34}, "interband_ε2": {"0.5 eV": 154, "0.75 eV": 85, "1 eV": 66, "1.25 eV": 54, "1.5 eV": 46, "2 eV": 32, "3 eV": 17, "5 eV": 14}, "plasmonic_quality_−ε1/ε2_at_633_nm": 0.36, "colour_CIELAB": {"L*": 85, "a*": -1, "b*": 5, "C*": 5}, "sunlight_absorbed_by_an_opaque_piece_percent": 31, "daylight_through_a_10_nm_film_percent": 14, "width_of_hyperbolic_range_eV": 0.0, "absorption_of_a_small_sphere_in_water_um2_per_um3": {"400 to 700 nm": 11, "700 to 1350 nm": 2.8}, "mean_interband_ε2_from_800_to_2500_nm": 74}, "ground_state": {"method": "r²SCAN", "program": "dft", "energy_above_hull_meV_per_atom": 86, "magnetic_order": "none"}, "notes_on_the_results": {"notes": ["The free electrons' plasma energy is 4.40 eV (4.9 along a, 4.2 along b and 4.1 along c). The plasmon is given for light polarised along a, where the crystal conducts best. That polarisation's ε₁ first rises through zero at 3.56 eV, but with an ε₂ of 15 that is too damped to count as a plasmon. The lowest zero that is sharp, or has little loss, is the plasmon at 14.19 eV.", "For light polarised along a, the ε₂ of the transitions between bands is already over 1 at 0.3 eV, the lowest energy that is looked at, so no onset is given. A clear window, in which it stays under 1 just above the plasmon, is looked for only where the plasmon lies under 5 eV.", "At 633 nm, depending on the polarisation, it reflects 66% along a, 71% along b and 69% along c, a contrast of 5 points.", "The absorption of a small sphere of it in water has no strong, clear peak between 0.5 and 5 eV, but rises to 37 μm² per μm³ by 5 eV. The sphere's plasmon needs ε₁ near −3.5 and a small ε₂.", "From 3.57 eV to 3.97 eV, ε₁ is negative for one polarisation and positive for another. But to count as hyperbolic it has to be larger in size than ε₂ in both, and no such range is 0.05 eV wide. Within that stretch it comes nearest at 3.80 eV, where ε is 0.89 + 17i along a, −3.0 + 14i along b and −0.87 + 14i along c.", "The remaining notes are on the crystal's structure and ground state.", "Another structure of this formula, one from Alexandria in space group Cmmm too but with its atoms arranged differently, lies 24 meV per atom below the crystal."]}, "run_times": {"this_property": ["r²SCAN single point with independent-particle optics (6 atoms, 640 k-points, 320-point k-mesh for the optics, 105 bands, k·p interpolation between the k-points): 65 s on 4 vCPUs (AMD EPYC)."]}}